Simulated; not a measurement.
{"formula": "Tl4USe4", "space_group": "C2/m", "property": "Bader charges", "method": {"name": "r²SCAN+rVV10, with Bader's analysis of the density", "program": "our DFT code", "known_error": "In our tests on over 100 crystals, our DFT code's and VASP's mean charges of an element differed by 0.01 e in the median, and by about 0.3 e at most, in perchlorates, where our DFT code's match a calculation with all the electrons."}, "notes": ["Sites are numbered by element in the order of the structure's list, and are given only where an element's atoms differ by 0.05 e or more.", "A Bader charge is not an oxidation state: in a salt it's usually smaller, and in an alloy it also counts how the atoms share the space.", "Our own script averages the atoms' charges, and gives any maximum of the density on a bond between two like atoms of a non-metal or metalloid to those atoms.", "The values leave out spin–orbit coupling.", "The remaining notes are on the crystal's structure and ground state.", "A partly filled 5f shell has several states in r²SCAN, and a calculation can end in one that is up to 0.1 eV per atom above the lowest, with another gap and another ranking of the magnetic orders.", "The ground state's moments on uranium are the spins alone, without the orbital moments that spin–orbit coupling brings. The real moments on uranium, and their order, may be quite different, or they may vanish.", "r²SCAN puts the filled 5f levels of uranium too high and the empty ones too low, so the real gap may be much wider than r²SCAN's. The ground state leaves out spin–orbit coupling, which may narrow or close its gap.", "r²SCAN+rVV10 can choose the wrong magnetic order, or give one to a crystal that really has none."], "caution": "The crystal's structure or ground state is in some doubt; see the notes after the results.", "structure": {"cell": {"a": 14.103, "b": 4.273, "c": 10.572, "beta": 120.98}, "sites": [["Tl", "4i", 0.1875, 0, 0.76], ["Tl", "4i", 0.4211, 0, 0.5994], ["U", "2a", 0, 0, 0], ["Se", "4i", 0.1715, 0, 0.2955], ["Se", "4i", 0.3923, 0, 0.0603]], "relaxed_in": "r²SCAN+rVV10", "starting_structure": "a calculated one from the Alexandria database"}, "values": {"mean_charges_e": {"Tl": 0.49, "U": 1.96, "Se": -0.98}, "charges_of_unlike_sites_e": {"Se1": -0.94, "Se2": -1.02}, "mean_basin_volumes_Å3": {"Tl": 31.3, "U": 21.1, "Se": 31.7}}, "ground_state": {"method": "r²SCAN+rVV10", "program": "our DFT code", "energy_above_hull_meV_per_atom": 0, "magnetic_order": "ferromagnetic", "kind_of_order_is_decided_in_this_method": false}, "notes_on_the_results": {"notes": ["The remaining notes are on the crystal's structure and ground state.", "The magnetic order is undecided, since the lowest states are too close to rank with confidence."]}, "run_times": {"this_property": ["Our DFT code, r²SCAN+rVV10 single point with Bader charges (9 atoms, 160 k-points, spin-polarised): 6.7 min on 16 vCPUs (Intel Xeon)."]}}